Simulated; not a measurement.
{"formula": "Ca2(BO3)(OH)·H2O", "space_group": "P1", "property": "effective masses", "method": {"name": "r²SCAN without spin–orbit coupling or phonons, as the bare bands' conductivity masses, averaged over each edge's carriers at 300 K", "program": "The DFT code and BoltzTraP2 26.3.1", "known_error": "We have no test on bands as narrow as its holes', whose masses depend strongly on the functional, and whose real carriers often hop as small polarons, while in our tests the electrons' masses of 12 semiconductors were 8% off HSE06's."}, "notes": ["A carrier's mass is the harmonic mean over directions.", "The distance to the next band is the least at one k-point, among the states within 0.1 eV of the edge.", "Values are capped at 50 mₑ. A heavier mass is only rough, and the interpolation's noise can make it far too light.", "Coordinates of k are in the reciprocal axes of the conventional cell.", "The remaining notes are on the crystal's structure and ground state.", "The gap in r²SCAN is typically 20 to 30% too narrow, by our tests."], "caution": "The crystal's structure or ground state is in some doubt; see the notes after the results.", "values": {"electron_mass_mₑ": 0.55, "electron_masses_by_direction_mₑ": {"at 9° from [10−1]": 0.47, "at 7° from [111]": 0.57, "at 26° from [1−10]": 0.62}, "electron_density_of_states_mass_mₑ": 0.54, "effective_density_of_conduction_states_at_300_K_per_cm3": 1e+19, "conduction_bottom_at": "Γ", "distance_to_the_next_conduction_band_eV": 2.02, "hole_mass_mₑ": 6.6, "hole_masses_by_direction_mₑ": {"at 3° from [1−10]": 2.3, "at 14° from [110]": "over 50", "at 8° from the normal to the ab plane": "over 50"}, "hole_density_of_states_mass_mₑ": 14, "effective_density_of_valence_states_at_300_K_per_cm3": 1.3e+21, "valence_top_at": "zone-boundary point k = (0.5, 0, 0.5)", "distance_to_the_next_valence_band_eV": 0.64}, "structure": {"cell": {"a": 4.434, "b": 5.142, "c": 6.055, "alpha": 73.49, "beta": 75.87, "gamma": 65.58}, "sites": [["Ca", "1a", 0, 0, 0], ["Ca", "1a", 0.4057, 0.3944, 0.5933], ["H", "1a", -0.0318, -0.0749, 0.4606], ["H", "1a", 0.3263, 0.3512, 0.1427], ["H", "1a", 0.3671, 0.0523, 0.3143], ["B", "1a", 0.801, 0.6408, 0.8316], ["O", "1a", 0.0692, 0.5539, 0.9504], ["O", "1a", 0.1791, 0.8525, 0.3633], ["O", "1a", 0.4778, 0.2066, 0.2554], ["O", "1a", 0.5656, 0.9197, 0.8175], ["O", "1a", 0.8205, 0.4376, 0.7148]], "relaxed_in": "r²SCAN", "starting_structure": "a calculated one from the Open Quantum Materials Database"}, "ground_state": {"method": "r²SCAN", "program": "dft", "energy_above_hull_meV_per_atom": 57, "magnetic_order": "none"}, "notes_on_the_results": {"notes": ["Holes, whose edge lies at the zone-boundary point k = (0.5, 0, 0.5): 2.32 mₑ at 3° from [1−10], 53 at 14° from [110] and 190 at 8° from the normal to the ab plane, with a harmonic mean of 6.59. Their density-of-states mass, with all bands and valleys, is 13.7 mₑ. At the edge's own wavevector, the next band lies 0.76 eV lower. Among the states within 0.1 eV of the edge, that vertical distance falls to about 0.64 eV.", "The remaining notes are on the crystal's structure and ground state.", "The crystal's relaxation moved far from the starting structure."]}, "run_times": {"this_property": ["r²SCAN single point with band energies, 5 runs (11 atoms, 80 k-points): from 8 s to 13 s (both of those: bands at 320 k-points) on 16 vCPUs (Intel Xeon), summing to 55 s.", "BoltzTraP2, band interpolation and Boltzmann transport (11 atoms, 2 bands, 772 irreducible k-points): 16 s on 4 vCPUs (AMD EPYC).", "Together these used 16 vCPU-minutes."]}}